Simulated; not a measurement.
{"formula": "Hf3GeO8", "space_group": "P-43m", "property": "electronic permittivity and Born charges", "method": {"name": "HSE06 perturbation theory, with the ions held, on the structure from r²SCAN", "program": "dft", "known_error": "In our tests of HSE06 on 19 crystals without moments, the electronic permittivity was typically 2% from the measured one, and at worst 35% too low."}, "notes": ["The indices and the reflectance, at normal incidence, hold well below the gap and above the vibrations, and the polarisability is by Clausius and Mossotti's relation.", "Tensors have x along a and y in the plane of a and b, and a Born tensor is that of the atom at its site's listed position, with a row for each direction of the field. An element's sites are numbered in the structure's order.", "The structure's stability wasn't tested in HSE06.", "The values leave out spin–orbit coupling.", "The remaining notes are on the crystal's structure and ground state.", "The gap in r²SCAN is typically 20 to 30% too narrow, by our tests."], "values": {"electronic_permittivity": 4.32, "refractive_index": 2.08, "principal_refractive_indices": [2.079, 2.079, 2.079], "birefringence": 0.0, "reflectance_below_the_gap": 0.123, "electronic_polarisability_Å3_per_formula_unit": 16.0, "electronic_permittivity_tensor": [[4.32, 0, 0], [0, 4.32, 0], [0, 0, 4.32]], "born_charges_e": [{"site": "Hf", "mean": 5.24, "tensor": [[6.1, 0, 0], [0, 4.81, 0], [0, 0, 4.81]]}, {"site": "Ge", "mean": 3.79}, {"site": "O1", "mean": -2.29, "tensor": [[-2.29, -0.12, -0.12], [-0.12, -2.29, -0.12], [-0.12, -0.12, -2.29]]}, {"site": "O2", "mean": -2.59, "tensor": [[-2.59, 0.51, 0.51], [0.51, -2.59, 0.51], [0.51, 0.51, -2.59]]}]}, "structure": {"cell": {"a": 5.036}, "sites": [["Hf", "3c", 0, 0.5, 0.5], ["Ge", "1a", 0, 0, 0], ["O", "4e", 0.2043, 0.2043, 0.2043], ["O", "4e", 0.6997, 0.6997, 0.6997]], "relaxed_in": "r²SCAN", "starting_structure": "a calculated one from the Alexandria database"}, "ground_state": {"method": "r²SCAN", "program": "dft", "energy_above_hull_meV_per_atom": 13, "magnetic_order": "none"}, "run_times": {"this_property": ["HSE06 single point (12 atoms, 3×3×3 k-mesh): 12 s on 16 vCPUs (AMD EPYC).", "HSE06 DFPT permittivity and Born charges with their ground state (12 atoms, 3×3×3 k-mesh, 6×6×6 k-mesh for the field's response in a reduced basis, 3×3×3 k-mesh for the exact exchange in that response): 2.9 min on 16 vCPUs (AMD EPYC).", "Together these used 50 vCPU-minutes."]}}